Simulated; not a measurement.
{"formula": "Ti12In3Sn", "space_group": "Pmmm", "property": "Mössbauer parameters", "of": {"nucleus": "119Sn"}, "method": {"name": "r²SCAN", "program": "dft", "known_error": "In our tests its isomer shifts missed 27 measured ones by 0.12 mm/s on average, and its splittings were typically a quarter off, and too large for tin(II)."}, "notes": ["The parameters are for atoms at rest. Velocities are for the γ ray of 23.87 keV. The splitting has the sign of eQVzz, for the excited level's tabulated quadrupole moment Q of −132 mb (Stone, IAEA, INDC(NDS)-0833, 2021).", "The hyperfine field rests on the calculated magnetic order, leaves out its orbital and dipolar parts, and isn't given as a value. At Sb in Pd₂MnSb it was 15% too large (Phys. Rev. C 13, OSTI 7362589).", "The isomer shift is against CaSnO₃ or SnO₂, from the density at the nucleus by a straight line that is fitted to the measured shifts of 27 sites. How well it ranks similar crystals hasn't been tested.", "Spin–orbit coupling is left out, which can move the gradients at and beside In and Sn. In our tests it moved some heavy elements' by next to nothing, and Bi's in Bi₂Se₃ by over half.", "The gradients are those of the magnetic state, whose order, uneven filling of the orbitals or slight distortion can give a site a gradient or an asymmetry that the structure's symmetry forbids.", "Where the asymmetry is near 1, the signs and Vzz's axis say little.", "The remaining notes are on the crystal's structure and ground state.", "r²SCAN can give a metal moments that are too large, or that the real one lacks, and can choose the wrong order."], "caution": "The crystal's structure or ground state is in some doubt; see the notes after the results.", "structure": {"cell": {"a": 5.28, "b": 5.276, "c": 10.556}, "sites": [["Ti", "2i", 0.2497, 0, 0], ["Ti", "2j", 0.2502, 0, 0.5], ["Ti", "2r", 0, 0.5, 0.1248], ["Ti", "2r", 0, 0.5, 0.3752], ["Ti", "4v", 0.5, 0.25, 0.2501], ["In", "1f", 0.5, 0.5, 0], ["In", "2q", 0, 0, 0.2504], ["Sn", "1h", 0.5, 0.5, 0.5]], "relaxed_in": "r²SCAN", "starting_structure": "a calculated one from the Alexandria database"}, "values": {"sites": {"Sn": {"isomer_shift_mm_per_s": 1.5, "quadrupole_splitting_mm_per_s": 0.01, "Vzz_1e21_V_per_m2": -0.161, "asymmetry": 0.83, "Vzz_axis": "along b", "contact_hyperfine_field_T": null}}}, "ground_state": {"method": "r²SCAN", "program": "dft", "energy_above_hull_meV_per_atom": 14, "magnetic_order": "ferromagnetic", "kind_of_order_is_decided_in_this_method": false}, "notes_on_the_results": {"notes": ["At Sn the calculation gives a contact hyperfine field of −34.6 T, counted as positive along the crystal's net spin moment.", "By Löwdin's projections, Sn's valence shell holds 1.37 s and 3.48 p electrons, of which the p orbital along the axis of Vzz holds 1.16 electrons, and the two across it 1.16 each on average. These counts move charge from anions to cations, so they compare only between sites with like neighbours, and to about 0.03 electron. In our tests an imbalance of under 0.2 electron followed the gradient poorly. In a few test crystals an s electron was worth about +3.6 mm/s of shift, and a p electron −0.4.", "The remaining notes are on the crystal's structure and ground state.", "The magnetic order is undecided, since the lowest states are too close to rank with confidence."]}, "run_times": {"this_property": ["r²SCAN single point with electric field gradients, 4 runs (16 atoms, spin-polarised): from 53 s (294 k-points) to 2.7 min (648 k-points) on 16 vCPUs (AMD EPYC), summing to 6.4 min.", "r²SCAN single point, 2 runs (16 atoms, 300 k-points, spin-polarised): 52 to 97 s each on 16 vCPUs (AMD EPYC).", "Together these used 2.4 vCPU-hours."]}}